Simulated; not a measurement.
{"formula": "Cu2Ga2Se3S", "space_group": "C2", "property": "core-level binding energy in X-ray photoemission", "of": {"line": "S 2p3/2"}, "method": {"name": "HSE06 without the valence electrons' spin–orbit coupling, with a core electron taken out of one atom in a supercell of 48 atoms, and the valence electrons relaxed (ΔSCF)", "program": "dft", "known_error": "In our tests without moments, this calculation in HSE06 missed 25 measured lines of B to Ti by 0.45 eV on average, mostly on the low side."}, "notes": ["The hole leaves the supercell charged. The DFT code adds 0.23 eV for its periodic images, with the electrons' permittivity of 8.8 to 9.0 that it gives in r²SCAN.", "Counted from the valence band's top, an energy tells as much of that top as of the atom's charge, and a spectrum that is counted from the Fermi level would lie higher.", "The energies are the calculation's own, with no measured line to set their scale. In the supercell, the DFT code's search for a lower state of the electrons was off. Satellites, vibrations and surfaces are left out.", "The remaining notes are on the crystal's structure and ground state.", "r²SCAN puts Cu's and Ag's filled d levels too high, so such a compound's gap is typically 0.6 to 1.1 eV too narrow, and can close."], "structure": {"cell": {"a": 12.236, "b": 5.542, "c": 5.526, "beta": 116.53}, "sites": [["Cu", "4c", 0.1177, 0, 0.8518], ["Ga", "4c", 0.1232, 0.4804, 0.3787], ["Se", "2a", 0, 0.7396, 0], ["Se", "4c", 0.2502, 0.735, 0.7568], ["S", "2b", 0, 0.2409, 0.5]], "relaxed_in": "r²SCAN", "starting_structure": "a calculated one from the Open Quantum Materials Database"}, "values": {"binding_energy_from_the_valence_band_top_eV": 161.64, "counted_from": "the valence band's top"}, "ground_state": {"method": "r²SCAN", "program": "dft", "energy_above_hull_meV_per_atom": 4, "magnetic_order": "none"}, "notes_on_the_results": {"notes": ["The same calculation in plain r²SCAN gives 164.27 eV. Part of that difference is the core's own, and alike in all of the element's crystals."]}, "run_times": {"this_property": ["HSE06 single point (8 atoms, 48 k-points): 14 s on 16 vCPUs (AMD EPYC).", "r²SCAN DFPT permittivity and Born charges with their ground state (8 atoms, 200 k-points, further k-points of its own for the field's response): 97 s on 16 vCPUs (AMD EPYC).", "pydefect, image-charge correction: 1 s on 4 vCPUs (Intel Xeon).", "HSE06 ΔSCF core-level binding energy from a ground state and a spin-polarised core-hole run (48 atoms, 8 k-points): 38 min on 32 vCPUs (AMD EPYC).", "r²SCAN single point (8 atoms, 48 k-points): 5 s on 4 vCPUs (AMD EPYC).", "r²SCAN ΔSCF core-level binding energy from a ground state and a spin-polarised core-hole run (48 atoms, 8 k-points): 1.9 min on 16 vCPUs (AMD EPYC).", "Together these used 21 vCPU-hours."]}}